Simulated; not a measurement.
{"formula": "ZrOS", "space_group": "P2_13", "property": "surface energy and band edges", "of": {"face": "(1 1 0)", "termination": "S, with ZrOS at 0.66 Å beneath it as cut"}, "method": {"name": "r²SCAN on a slab, with HSE06 for the band edges that are marked so", "program": "dft", "known_error": "In our tests on ten faces, ionisation energies were on average 0.4 eV off in HSE06 and 0.8 in r²SCAN, and up to 1.1 and 1.7 too low (MgO), and seven faces' affinities 0.3 and 0.4 eV off on average, and up to 0.9 and 1.2; the surface energy is untested."}, "notes": ["The cut breaks 8.6 Zr–S (2.74 Å) and 4.3 Zr–O (2.09 Å) bonds per nm², for the two new faces together.", "The slab is bare and stoichiometric. A learned potential (PET-OMat) chose its cut and starting positions, from which r²SCAN relaxed it, with its middle held. A reconstruction may have been missed.", "The remaining notes are on the crystal's structure and ground state.", "The gap in r²SCAN is typically 20 to 30% too narrow, by our tests."], "structure": {"cell": {"a": 5.723}, "sites": [["Zr", "4a", 0.3213, 0.3213, 0.3213], ["O", "4a", 0.905, 0.905, 0.905], ["S", "4a", 0.5821, 0.5821, 0.5821]], "relaxed_in": "r²SCAN", "starting_structure": "a measured one from the Crystallography Open Database", "slab": {"atoms": 60, "thickness_A": 20.2, "surface_cell": {"a": 5.72, "b": 8.09, "gamma": 90.0}}}, "values": {"surface_energy_J_per_m2": 0.95, "ionisation_energy_eV": 6.65, "electron_affinity_eV": 3.8, "ionisation_energy_hse06_eV": 7.05, "electron_affinity_hse06_eV": 3.51, "gap_at_face_eV": 2.85, "tensile_surface_stress_averaged_over_directions_N_per_m": 1.0, "outer_atoms_move_out_from_slab_middle_A": {"S": 0.04}}, "ground_state": {"method": "r²SCAN", "program": "dft", "energy_above_hull_meV_per_atom": 0, "magnetic_order": "none"}, "notes_on_the_results": {"notes": ["The remaining notes are on the crystal's structure and ground state.", "An estimate puts this formula's other structure higher. It rests on a stored DFT result in the DFT code's r²SCAN+rVV10, shifted by a fit to the scale of the DFT code's r²SCAN. Only the shift depends on a structure that a learned potential relaxed."]}, "run_times": {"this_property": ["The learned potential PET-OMat, first guess at the structure, which DFT may not use (12 atoms): 14 s on 4 vCPUs (AMD EPYC).", "The learned potential PET-OMat, screening and relaxations of candidate slabs, 3 runs (at most 128 atoms): from 84 s (1 face) to 6.0 min (9 faces) on 16 vCPUs (AMD EPYC), summing to 9.2 min.", "r²SCAN single point, 7 runs (cell with vacuum): from 15 s (36 atoms, 12 k-points) to 47 s (72 atoms, 8 k-points) on 16 vCPUs (AMD EPYC), summing to 2.9 min.", "r²SCAN single point, 6 runs: from 11 s (12 atoms, 72 k-points) to 31 s (48 atoms, 3 k-points, cell with vacuum) on 4 vCPUs (AMD EPYC), summing to 2.2 min.", "r²SCAN relaxation in a fixed cell, 6 runs (cell with vacuum): from 19 s (48 atoms, 4 k-points, 5 steps) to 2.8 min (72 atoms, 6 k-points, 6 steps) on 16 vCPUs, summing to 4.8 min.", "r²SCAN single point with band energies, 3 runs (cell with vacuum): from 49 s (72 atoms, 9 k-points, bands at 8 k-points) to 90 s (72 atoms, 8 k-points, bands at 18 k-points) on 16 vCPUs (AMD EPYC), summing to 3.3 min.", "r²SCAN single point with band energies (12 atoms, 54 k-points, bands at 1 k-point): 8 s on 4 vCPUs (AMD EPYC).", "HSE06 single point with band energies (12 atoms, 54 k-points, bands at 3 k-points): 23 s on 16 vCPUs (AMD EPYC).", "HSE06 single point, 3 runs (cell with vacuum): from 4.8 min (48 atoms, 4 k-points) to 7.8 min (36 atoms, 6 k-points) on 16 vCPUs (AMD EPYC), summing to 20 min.", "Together these used 11 vCPU-hours.", "These runs were for 3 cuts of its faces together."]}}